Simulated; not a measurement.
{"formula": "MgTi2O5", "space_group": "Cmc2_1", "property": "dielectric response", "method": {"name": "r²SCAN perturbation theory, at 0 K", "program": "dft", "known_error": "In our tests against measurements, in r²SCAN, electronic permittivities under 5, in transition metals' compounds, were typically 10% off (4 crystals), and static ones from 20 to 40 were 16% off (20, mostly measured at room temperature)."}, "notes": ["The indices and the reflectance, at normal incidence, hold well below the gap and above the vibrations, and the polarisability is by Clausius and Mossotti's relation. A single permittivity is a mean over directions, and the single index and the reflectance follow from the mean electronic permittivity. The principal indices are listed lowest first, and the birefringence is their spread.", "Tensors have x along a and y in the plane of a and b, and a Born tensor is that of the atom at its site's listed position, with a row for each direction of the field. An element's sites are numbered in the structure's order.", "The listed frequencies are harmonic, at Γ and transverse, with each degenerate set given once. Stability away from Γ wasn't calculated.", "The static permittivity is for a cell that keeps its shape, so it leaves out any part from a piezoelectric strain.", "The remaining notes are on the crystal's structure and ground state.", "In a wide-gap oxide of Ti, V, Nb, Ta, Mo or W, the gap in r²SCAN is typically 0 to 15% below the measured edge of absorption, by our tests."], "caution": "Some of these results are doubtful; see the notes after them.", "values": {"static_permittivity": 32.8, "electronic_permittivity": 4.89, "ionic_permittivity": 27.9, "refractive_index": 2.21, "principal_refractive_indices": [2.153, 2.206, 2.276], "birefringence": 0.123, "reflectance_below_the_gap": 0.142, "electronic_polarisability_Å3_per_formula_unit": 12.2, "static_permittivity_tensor": [[24.9, 0, 0], [0, 16.0, 0], [0, 0, 57.4]], "electronic_permittivity_tensor": [[4.87, 0, 0], [0, 4.63, 0], [0, 0, 5.18]], "born_charges_e": [{"site": "Mg", "mean": 2.06, "tensor": [[1.79, 0, 0], [0, 2.37, 0.21], [0, 0.16, 2.01]]}, {"site": "Ti1", "mean": 5.58, "tensor": [[5.91, 0, 0], [0, 5.24, 0.02], [0, 0.89, 5.6]]}, {"site": "Ti2", "mean": 5.54, "tensor": [[5.39, 0, 0], [0, 4.68, -0.49], [0, 0.04, 6.55]]}, {"site": "O1", "mean": -2.84, "tensor": [[-1.02, 0, 0], [0, -4.54, 1.59], [0, 2.42, -2.96]]}, {"site": "O2", "mean": -2.37, "tensor": [[-0.9, 0, 0], [0, -2.23, -0.24], [0, -0.65, -3.97]]}, {"site": "O3", "mean": -2.74, "tensor": [[-4.42, 0, 0], [0, -1.62, 0.67], [0, 0.54, -2.18]]}, {"site": "O4", "mean": -2.35, "tensor": [[-1.86, 0, 0], [0, -2.12, 0.14], [0, -0.07, -3.07]]}, {"site": "O5", "mean": -2.89, "tensor": [[-4.88, 0, 0], [0, -1.8, -0.78], [0, -0.36, -1.99]]}], "infrared_active_frequencies_cm-1": [121, 138, 142, 182, 198, 218, 240, 253, 255, 257, 260, 284, 303, 313, 335, 356, 368, 386, 403, 426, 430, 445, 447, 460, 468, 490, 493, 523, 525, 525, 601, 643, 682, 691, 754, 786, 806], "permittivity_that_each_adds": [1.28, 6.18, 0.39, 0.02, 0.07, 5.32, 0.09, 0.49, 2.76, 1.36, 0.01, 0.24, 2.16, 0.23, 1.04, 0.14, 0.55, 0.0, 0.06, 0.37, 3.24, 0.72, 0.0, 0.0, 0.07, 0.36, 0.03, 0.21, 0.02, 0.12, 0.02, 0.01, 0.07, 0.02, 0.22, 0.01, 0.01], "other_optical_frequencies_cm-1": [134, 137, 212, 245, 269, 432, 569, 661], "highest_polar_longitudinal_frequency_cm-1": 888}, "measured": ["Measured on MgTi2O5 (alloy, Cmcm): highest zone-centre phonon 782.5 cm⁻¹ (Raman).", "Measured on MgTi2O5 (alloy, Cmcm): highest zone-centre phonon 784.4 cm⁻¹ (Raman).", "Measured on MgTi2O5 (Cmcm): highest zone-centre phonon 784 cm⁻¹ (at room temperature, by Raman spectroscopy, on a powder).", "Measured on MgTi2O5 (Cmcm): refractive index 2.19 (at 589 nm, middle principal value).", "Measured on MgTi2O5 (Cmcm): refractive index 2.23 (at 589 nm, greatest principal value).", "Measured on MgTi2O5 (Cmcm): static permittivity 17.4 (powder, microwave dielectric measurement).", "Measured on MgTi2O5 (pseudobrookite type, Cmcm): static permittivity 16 (ceramic, 293 K, at 1 MHz)."], "structure": {"cell": {"a": 3.742, "b": 9.848, "c": 9.85}, "sites": [["Mg", "4a", 0, 0.1438, 0], ["Ti", "4a", 0, 0.1348, 0.3787], ["Ti", "4a", 0, 0.1852, 0.6824], ["O", "4a", 0, 0.043, 0.8141], ["O", "4a", 0, 0.0482, 0.5527], ["O", "4a", 0, 0.2539, 0.1974], ["O", "4a", 0, 0.2935, 0.5129], ["O", "4a", 0, 0.3186, 0.8549]], "relaxed_in": "r²SCAN", "starting_structure": "a calculated one from the Materials Project"}, "ground_state": {"method": "r²SCAN", "program": "dft", "energy_above_hull_meV_per_atom": 23, "magnetic_order": "none"}, "notes_on_the_results": {"notes": ["The k-mesh may be coarse for the vibrations. It wasn't refined further, since a small error in their forces would change the static permittivity by under 4%.", "Of the 27.9 that the ions add to the mean permittivity, 6.18 comes from the vibration at 138 cm⁻¹ (kinetic energy 73% O, 16% Ti and 11% Mg), 5.32 from that at 218 cm⁻¹ (46% O, 36% Ti and 17% Mg) and 3.24 from that at 430 cm⁻¹ (75% O and 19% Mg). The lowest vibration that adds 0.1 or more is at 121 cm⁻¹ (84% Ti and 16% O), and adds 1.28. The polar vibrations' mean frequency, weighted by what each adds and taken over inverse squares, is 201 cm⁻¹.", "The lowest optical vibration's kinetic energy is 84% Ti and 16% O, and the highest one's 83% O and 15% Ti.", "The remaining notes are on the crystal's structure and ground state.", "The crystal lies 23 meV per atom above another structure of this formula, one from the Materials Project in space group Cmcm."]}, "run_times": {"this_property": ["r²SCAN DFPT Γ-point phonons, permittivity and Born charges with their ground state (16 atoms, 48 k-points, further k-points of its own for the field's response): 31 s on 16 vCPUs (AMD EPYC)."]}}